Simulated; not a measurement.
{"material": "amorphous Si₅₉La₂₁Al₂₀ oxynitride with 58% N", "family": "silicate glasses and oxynitrides", "design": {"base": "Si", "second": "La", "second_percent": 21, "third": "Al", "third_percent": 20, "fourth": null, "fourth_percent": 0, "nitrogen": 58}, "nominal_atomic_percent": {"Al": 8.36, "La": 8.78, "N": 33.75, "O": 24.44, "Si": 24.67}, "method": "One cell of this glass, which learned potentials quenched from the melt and DFT then relaxed. One cell's values scatter about the glass's. Springs kept the hot anions from pairing. So fast a quench leaves more disorder than a real glass has, and the composition may really crystallise or unmix. VASP then calculated the cells in r²SCAN+rVV10 at one k-point, without spin. A cell counts as relaxed if no force is over 0.15 eV/Å. A learned potential proposes how the ions follow a strain or a field, and directions in which it slides are pinned. That can leave one cell's modulus a fifth too high. The moduli are Voigt's averages, an upper bound. Neighbours are counted within 1.32 times the cation's usual distance to its three nearest anions, and their means are over the cations. The mean bond length averages each kind of bond's median. The formation energy is from the elements' crystals and molecules, whose runs had their own cutoff and k-meshes, with no correction. The electrons' responses are plain r²SCAN's. The spectrum is of independent electrons on a finer mesh, with the empty bands raised by HSE06's shift. Tauc's line is fitted where α is 30,000 to 200,000 per cm, and no gap is given where it ends well below the cells' lowest transitions. The index is at 633 nm, from ε∞ in a finite field, with that spectrum's dispersion.", "check_against_measurements": {"summary": "Against measurements on dense films and bulk glasses of oxides and oxynitrides, this method's mean error, and its root-mean-square error in a change, were: density 1% low and 5% (45 cases); Young's modulus 18% low and 21% (29 cases); index 1% high and 3% (34 cases); dielectric constant κ 3% low and 37% (76 cases); Tauc gap 13% low and 23% (31 cases, and 1 with no value). Over amorphous materials of all sorts, they were 1% high and 2% for 50 bond lengths, and 1% high and 13% for 53 coordination numbers. No formation energy or thermal conductivity was compared.", "properties": {"density": {"bar": "met", "least_change_taken_as_resolved": "12%"}, "Young's modulus": {"bar": "missed, with an error in a change of 21% (23% among films), against a bar of 11% and 64% for predicting no change", "least_change_taken_as_resolved": "26%"}, "refractive index": {"bar": "missed, with an error in a change of 4.1% among films, against a bar of 3.5% and 19% for predicting no change", "least_change_taken_as_resolved": "7%"}, "dielectric constant κ": {"bar": "missed, with an error in a change of 37% (45% among films), against a bar of 15% and 90% for predicting no change", "least_change_taken_as_resolved": "45%"}, "Tauc gap": {"bar": "missed, with an error in a change of 23%, against a bar of 9% and 39% for predicting no change", "least_change_taken_as_resolved": "26%"}, "mean bond length": {"bar": "missed, with an error in a change of 2.7% among films, against a bar of 2% and 22% for predicting no change", "least_change_taken_as_resolved": "4%"}, "mean coordination number": {"bar": "missed, with an error in a change of 13% (15% among films), against a bar of 10% and 69% for predicting no change", "least_change_taken_as_resolved": "17%"}}}, "atoms_in_the_cell": {"Al": 8, "La": 9, "N": 33, "O": 24, "Si": 24}, "density_g_per_cm3": 3.963, "youngs_modulus_gpa": 144.017, "mean_coordination": 4.683, "mean_bond_length_angstrom": 2.01, "formation_energy_ev_per_atom": -2.089, "static_dielectric_constant": 11.933, "refractive_index": 1.98, "tauc_gap_ev": 4.577, "bulk_modulus_gpa": 107.521, "shear_modulus_gpa": 56.399, "electronic_dielectric_constant": 3.809, "hse06_gap_between_levels_at_gamma_ev": 3.945, "failures": [], "structure_from_the_learned_potential": {"cubic_cell_side_angstrom": 10.781, "positions_angstrom": {"Al": [[1.404, 2.583, 5.465], [3.23, 0.931, 7.446], [2.548, 4.599, 4.124], [10.653, 5.968, 0.114], [9.308, 8.009, 4.33], [9.066, 1.748, 3.09], [3.904, 6.714, 3.905], [1.459, 1.851, 2.425]], "La": [[1.803, 9.617, 4.752], [6.956, 4.425, 4.691], [6.461, 10.493, 1.3], [6.41, 3.525, 0.857], [6.305, 8.08, 5.732], [2.539, 10.042, 0.585], [6.427, 10.38, 8.653], [9.705, 0.137, 6.83], [9.122, 6.036, 7.604]], "N": [[6.642, 7.865, 1.096], [4.388, 9.11, 1.798], [2.384, 5.383, 8.08], [8.569, 9.382, 5.303], [1.717, 0.4, 8.854], [4.986, 4.603, 7.694], [2.505, 2.681, 3.85], [5.269, 2.37, 4.737], [0.206, 9.314, 0.668], [6.964, 6.09, 9.45], [4.846, 8.887, 9.972], [2.275, 8.114, 9.04], [2.038, 1.775, 0.599], [3.628, 5.548, 5.358], [8.176, 3.322, 2.683], [10.164, 1.617, 10.311], [6.345, 9.933, 3.614], [4.943, 1.641, 7.521], [8.982, 3.793, 8.609], [9.23, 0.265, 1.978], [9.189, 7.191, 0.11], [1.742, 5.944, 0.141], [3.974, 8.487, 4.472], [3.505, 2.947, 9.316], [2.699, 5.849, 2.819], [9.89, 4.325, 0.473], [3.905, 3.998, 1.068], [0.861, 3.204, 9.251], [4.643, 7.066, 7.707], [8.468, 9.964, 10.344], [7.884, 7.004, 3.842], [3.549, 9.782, 7.612], [1.259, 0.056, 2.707]], "O": [[3.931, 0.317, 3.388], [10.631, 2.656, 2.647], [7.134, 2.845, 6.633], [7.609, 1.548, 0.334], [4.779, 1.51, 0.502], [10.508, 8.838, 3.343], [7.393, 5.64, 1.406], [6.419, 3.029, 9.181], [0.113, 6.365, 9.094], [4.252, 6.562, 0.593], [2.302, 2.822, 7.014], [0.936, 4.377, 5.035], [0.772, 9.371, 6.987], [9.156, 4.625, 5.516], [5.527, 6.242, 3.245], [8.31, 1.15, 4.528], [10.415, 6.832, 5.207], [10.215, 5.233, 3.033], [6.555, 0.214, 6.054], [2.99, 0.855, 5.64], [0.231, 1.344, 5.547], [7.238, 8.688, 7.688], [6.943, 5.988, 6.738], [8.136, 1.192, 8.255]], "Si": [[7.504, 10.531, 4.698], [7.766, 2.752, 8.196], [7.538, 6.705, 0.094], [1.893, 9.579, 8.141], [10.642, 10.028, 2.219], [4.944, 3.084, 8.418], [3.082, 5.516, 1.192], [10.034, 3.322, 9.855], [5.928, 1.754, 6.142], [9.656, 3.977, 2.125], [9.552, 8.803, 0.029], [4.961, 7.997, 0.639], [3.541, 2.588, 0.255], [10.365, 5.284, 4.673], [2.209, 3.701, 8.422], [3.799, 1.637, 4.375], [6.893, 6.822, 2.544], [3.974, 8.399, 8.587], [1.061, 1.615, 9.927], [1.753, 6.475, 9.285], [4.667, 9.588, 3.41], [8.994, 0.682, 0.281], [5.974, 5.968, 8.121], [3.749, 5.657, 7.024]]}}, "structure_relaxed_by_dft": {"cubic_cell_side_angstrom": 10.776, "positions_angstrom": {"Al": [[1.43, 2.567, 5.469], [3.228, 0.916, 7.452], [2.538, 4.599, 4.123], [10.636, 5.977, 0.115], [9.334, 8.0, 4.312], [9.055, 1.743, 3.08], [3.879, 6.717, 3.912], [1.456, 1.854, 2.432]], "La": [[1.79, 9.617, 4.762], [6.981, 4.381, 4.68], [6.409, 10.573, 1.296], [6.432, 3.587, 0.782], [6.325, 8.032, 5.666], [2.554, 10.058, 0.579], [6.547, 10.245, 8.595], [9.684, 0.155, 6.776], [9.068, 6.177, 7.621]], "N": [[6.635, 7.88, 1.11], [4.366, 9.11, 1.792], [2.379, 5.387, 8.086], [8.578, 9.375, 5.256], [1.742, 0.412, 8.872], [4.961, 4.587, 7.682], [2.516, 2.685, 3.842], [5.281, 2.327, 4.744], [0.2, 9.325, 0.642], [6.908, 6.042, 9.49], [4.856, 8.904, 9.953], [2.271, 8.112, 9.051], [2.039, 1.79, 0.611], [3.589, 5.561, 5.359], [8.158, 3.321, 2.674], [10.158, 1.627, 10.301], [6.324, 9.898, 3.608], [4.949, 1.603, 7.531], [8.968, 3.825, 8.602], [9.224, 0.257, 1.974], [9.169, 7.194, 0.095], [1.733, 5.927, 0.143], [3.951, 8.485, 4.485], [3.509, 2.95, 9.325], [2.7, 5.844, 2.813], [9.874, 4.337, 0.477], [3.932, 4.017, 1.073], [0.859, 3.212, 9.247], [4.643, 7.066, 7.709], [8.448, 9.974, 10.333], [7.894, 6.994, 3.864], [3.518, 9.77, 7.591], [1.262, 0.051, 2.709]], "O": [[3.916, 0.309, 3.378], [10.62, 2.653, 2.633], [7.134, 2.817, 6.624], [7.612, 1.578, 0.336], [4.778, 1.515, 0.525], [10.526, 8.81, 3.311], [7.405, 5.662, 1.441], [6.419, 3.028, 9.155], [0.104, 6.377, 9.09], [4.24, 6.585, 0.578], [2.311, 2.818, 7.021], [0.933, 4.358, 5.041], [0.729, 9.378, 7.023], [9.145, 4.642, 5.558], [5.529, 6.285, 3.299], [8.271, 1.155, 4.51], [10.427, 6.836, 5.222], [10.193, 5.225, 3.061], [6.571, 0.164, 6.063], [2.975, 0.869, 5.639], [0.248, 1.326, 5.5], [7.453, 8.528, 7.676], [6.919, 5.949, 6.741], [8.152, 1.189, 8.256]], "Si": [[7.496, 10.506, 4.664], [7.778, 2.757, 8.186], [7.518, 6.712, 0.104], [1.874, 9.583, 8.159], [10.643, 10.022, 2.202], [4.935, 3.065, 8.405], [3.084, 5.524, 1.187], [10.021, 3.339, 9.841], [5.933, 1.711, 6.152], [9.641, 3.982, 2.127], [9.535, 8.808, 0.021], [4.965, 8.014, 0.636], [3.542, 2.603, 0.269], [10.361, 5.277, 4.702], [2.212, 3.705, 8.429], [3.797, 1.631, 4.367], [6.892, 6.848, 2.565], [3.958, 8.404, 8.579], [1.061, 1.628, 9.929], [1.746, 6.47, 9.288], [4.645, 9.57, 3.406], [8.991, 0.692, 0.281], [5.952, 5.941, 8.128], [3.734, 5.656, 7.022]]}}, "run_times": ["melt and quench on the learned potential PET-MAD-S 1.6 (with VASP's single points, to correct its pressure), 6 runs (98 to 103 atoms): 7,233 to 7,783 s each on 4 vCPUs (AMD EPYC).", "r²SCAN+rVV10 relaxation in VASP, 6 runs (98 to 103 atoms): 190 to 671 s each on 16 vCPUs (AMD EPYC, Intel Xeon).", "r²SCAN response to a field in VASP, 4 runs (98 to 103 atoms): 1,289 to 1,540 s each on 16 vCPUs (AMD EPYC, Intel Xeon).", "r²SCAN+rVV10 force constants in VASP, 4 runs (98 to 103 atoms): 494 to 725 s each on 16 vCPUs (AMD EPYC, Intel Xeon).", "r²SCAN+rVV10 elastic constants in VASP, 6 runs (98 to 103 atoms): 824 to 974 s each on 16 vCPUs (AMD EPYC, Intel Xeon).", "HSE06 levels in VASP, 4 runs (98 to 103 atoms): 134 to 246 s each on 16 vCPUs (AMD EPYC, Intel Xeon).", "r²SCAN optical spectrum in VASP, 4 runs (98 to 103 atoms): 504 to 797 s each on 16 vCPUs (AMD EPYC, Intel Xeon).", "r²SCAN response to a field in VASP (again, by damped steps, as the Born charges had missed their sum rule) (98 atoms): 1,672 s on 16 vCPUs (Intel Xeon)."]}